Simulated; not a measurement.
{"formula": "TaMnSi", "space_group": "P-62m", "property": "surface energy and work function", "of": {"face": "(0 0 0 1)", "terminations": ["Ta3Si, with Mn3Si2 at 1.76 Å beneath it as cut", "Mn3Si2, with Ta3Si at 1.76 Å beneath it as cut"]}, "method": {"name": "r²SCAN on a slab", "program": "dft", "known_error": "In our r²SCAN tests on four faces of Fe and Ni, work functions were 0.25 to 1.0 eV too low, and Fe's mean surface energy matched measurement; other magnets' are untested."}, "notes": ["The slab was started in the crystal's magnetic order, and no other was tried at the face.", "The surface stress is rough: in our test on one face of a metal, it went from 0.8 to 1.9 N/m with the mesh and the thickness.", "The moments are sizes, for each element's outermost atoms, however deep those lie. Each is within a sphere whose radius is about 0.4 of its atom's shortest bond, so a change in that bond at the face changes the value by that alone.", "The slab's two sides differ, so its energy and stress are their means, and any pair of numbers is in the order of the terminations.", "The slab is bare and stoichiometric. A learned potential (PET-OMat) chose its cut and starting positions, from which r²SCAN relaxed it, with its middle held. A reconstruction may have been missed, and no other thickness was tried.", "The values leave out spin–orbit coupling.", "The remaining notes are on the crystal's structure and ground state.", "A real form can lie above another if it is made at high pressure or temperature. DFT can also misrank two forms, as r²SCAN puts rutile above anatase, and hcp Co above bcc.", "A non-collinear magnetic order, of which none was calculated, may be lower.", "r²SCAN can give a metal moments that are too large, or that the real one lacks, and can choose the wrong order."], "caution": "The crystal's structure or ground state is in some doubt; see the notes after the results.", "structure": {"cell": {"a": 6.442, "c": 3.516}, "sites": [["Ta", "3f", 0.4114, 0, 0], ["Mn", "3g", 0.7502, 0, 0.5], ["Si", "1a", 0, 0, 0], ["Si", "2d", "1/3", "2/3", 0.5]], "relaxed_in": "r²SCAN", "starting_structure": "a calculated one from the Materials Project", "slab": {"atoms": 54, "thickness_A": 10.5, "surface_cell": {"a": 6.44, "b": 11.16, "gamma": 90.0}}}, "values": {"mean_surface_energy_J_per_m2": 2.76, "work_function_eV": [4.45, 4.35], "mean_tensile_surface_stress_averaged_over_directions_N_per_m": 2.4, "outer_atoms_move_out_from_slab_middle_A": [{"Ta": -0.14, "Si": 0.18}, {"Mn": 0.08, "Si": 0.02}], "moment_within_spheres_of_topmost_atoms_μB": [{"Mn": 2.46}, {"Mn": 3.55}], "their_moment_within_spheres_in_the_crystal_μB": [{"Mn": 2.56}, {"Mn": 2.56}]}, "ground_state": {"method": "r²SCAN", "program": "dft", "energy_above_hull_meV_per_atom": 24, "magnetic_order": "antiferromagnetic"}, "notes_on_the_results": {"notes": ["The cut breaks 25.0 Ta–Mn (2.79 to 2.92 Å), 16.7 Ta–Si (2.62 to 2.63 Å) and 8.3 Mn–Si (2.38 to 2.39 Å) bonds per nm², for the two new faces together.", "The remaining notes are on the crystal's structure and ground state.", "The crystal lies 24 meV per atom above another structure of this formula, one built by analogy with a form of TaFeSi, in space group Pnma.", "In its magnetic order, a distortion shifts atoms by up to 0.02 Å, which is averaged out in the structure that is given."]}, "run_times": {"this_property": ["The learned potential PET-OMat, first guess at the structure, which DFT may not use (18 atoms): 8 s on 4 vCPUs (AMD EPYC).", "The learned potential PET-OMat, screening and relaxations of candidate slabs, 4 runs: from 44 s (at most 96 atoms, 1 face) to 3.5 min (at most 96 atoms, 8 faces) on 16 vCPUs (AMD EPYC), summing to 6.3 min.", "r²SCAN relaxation in a fixed cell, 3 runs (spin-polarised, cell with vacuum): from 41 s (18 atoms, 66 k-points, 5 steps) to 8.2 min (90 atoms, 16 k-points, 7 steps) on 16 vCPUs (AMD EPYC), summing to 12 min.", "r²SCAN single point, 6 runs (spin-polarised): from 43 s (18 atoms, 855 k-points) to 3.8 min (90 atoms, 30 k-points, cell with vacuum) on 16 vCPUs (AMD EPYC), summing to 11 min.", "Together these used 7.8 vCPU-hours.", "These runs were for 3 cuts of its faces together."]}}